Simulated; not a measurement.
{"formula": "CuAsBrCl6", "space_group": "P1", "property": "magnetic ground state among collinear orders", "method": {"name": "r²SCAN+U+rVV10 (U = 3 eV on Cu)", "program": "dft", "known_error": "It can choose the wrong order, or give one to a crystal that really has none, and on three antiferromagnets of divalent Cu in our tests, r²SCAN with a U made the strongest coupling 1.3 to 1.9 times the measured one. Its competing phases and elements may have used any of our builds. Put on one zero, their energies agreed within 0.13 meV per atom in nine of ten, but about one magnetic run in fifty ended in another state."}, "notes": ["The moments are spins alone, and a site's is that within a sphere whose radius is about 0.4 of its atom's shortest bond.", "A label such as Cl1 counts that element's sites, in the structure's order.", "In our tests on five chlorides and bromides, the gap in r²SCAN with a U was up to 1.5 eV too narrow."], "caution": "Some of these results are doubtful; see the notes after them.", "values": {"magnetic_order": "antiferromagnetic", "kind_of_order_is_decided_in_this_method": true, "net_moment_μB_per_formula_unit": 0.0, "site_moments_μB": {"Cu": [0.54, -0.54], "Cl1": [0.08, -0.08], "Cl2": [0.08, -0.08], "Cl5": [0.08, -0.08], "Cl6": [0.07, -0.07]}, "list_of_orders": [{"order": "the ground state's order (spins opposed in all of the Cu–Cu pairs at 6.80 Å, none at 6.85 Å and all at 6.89 Å)", "energy_meV_per_magnetic_atom": -3.4}, {"order": "spins opposed in all of the Cu–Cu pairs at 6.80 Å, none at 6.85 Å and half at 6.89 Å", "energy_meV_per_magnetic_atom": -3.1}, {"order": "spins opposed in all of the Cu–Cu pairs at 6.80 Å, all at 6.85 Å and half at 6.89 Å", "energy_meV_per_magnetic_atom": -2.0}, {"order": "spins opposed in all of the Cu–Cu pairs at 6.80 Å, all at 6.85 Å and none at 6.89 Å", "energy_meV_per_magnetic_atom": -1.7}, {"order": "parallel spins", "energy_meV_per_magnetic_atom": 0}]}, "structure": {"cell": {"a": 6.799, "b": 6.889, "c": 7.23, "alpha": 105.12, "beta": 105.14, "gamma": 119.97}, "sites": [["Cu", "1a", 0, 0, 0], ["As", "1a", 0.6479, 0.4083, 0.0339], ["Br", "1a", 0.8524, 0.118, 0.4896], ["Cl", "1a", 0.0872, 0.8244, 0.2045], ["Cl", "1a", 0.2139, -0.0401, 0.8233], ["Cl", "1a", 0.4698, 0.5758, 0.9214], ["Cl", "1a", 0.62, 0.4643, 0.3324], ["Cl", "1a", 0.7118, -0.0209, 0.726], ["Cl", "1a", 0.9993, 0.2767, 0.2541]], "relaxed_in": "r²SCAN+U+rVV10 (U = 3 eV on Cu)", "starting_structure": "a calculated one from the Alexandria database"}, "ground_state": {"method": "r²SCAN+U+rVV10", "program": "dft", "energy_above_hull_meV_per_atom": 83}, "notes_on_the_results": {"notes": ["By their coarse meshes of k-points, the list's energies can be several meV off.", "The crystal's relaxation moved far from the starting structure.", "Spins are opposed in all of the Cu–Cu pairs at 6.80 Å and in none at 6.85 Å. The spins form alternating (−1 1 1) layers, 4.3 Å apart. With its spins parallel, the net moment is 1.00 μB per formula unit, which counts the spin outside the spheres too.", "This is the lowest state found from 13 collinear starts. The list's distances and energies, per Cu, are from rougher runs with fewer k-points, on the structure relaxed from parallel spins. With the full k-points, and relaxed only where that promised a gain, this state lies 3.4 meV per Cu below parallel spins. Relaxing this order promised next to no gain, so its structure is the one to which the parallel start relaxed. The list leaves out further states, from −1.3 up.", "The electrons with a U may settle in several states, and this is the lowest that a search found in this cell."]}}